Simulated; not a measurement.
{"formula": "Cs2Mn3Se4", "space_group": "Ibam", "property": "lattice thermal conductivity", "of": {"temperature_K": 300}, "method": {"name": "the phonons' Boltzmann equation with three-phonon, four-phonon and isotope scattering but none by spins, and wave-like tunnelling between branches, on forces from r²SCAN+rVV10", "program": "The DFT code, phono3py 4.13 and FourPhonon 1.3, with our own scripts for the force constants", "known_error": "In our test of r²SCAN near 300 K on 44 crystals that are bonded in three dimensions, it lay typically 13% above single crystals' measured values and 50% above polycrystals', and one in ten was off by a factor of 2. None of those was a metal or a magnet, or held hydrogen."}, "notes": ["The crystal is taken as perfectly ordered, and any mixing of its elements on one kind of site, as in a solid solution, would usually lower the conductivity, and greatly if their masses differ widely.", "The conductivity is a mean over directions, for the perfect lattice as it is at 0 K, whether or not that survives to this temperature.", "The force constants were fitted to the forces in 78 randomly displaced supercells, with Born charges found by perturbation theory with PBEsol+U, on the crystal as relaxed in that, with a U of 3.9 eV on Mn.", "The forces are those of the antiferromagnetic state that was calculated, at 0 K. Heat that the spins carry is left out, and so is their scattering of phonons. That scattering would lower the lattice's part, above all where the spins are disordered. In our test at 300 K, MnF₂, MnO and MnTe, and NiO and Fe₂O₃ with a U, came out at 0.7 to 1.4 times their measured conductivities, but Cr₂O₃ at 3.4 times.", "The strongest bonds set the cubic forces' share, which says little of a loosely held atom.", "The carriers' medians are weighted by the heat that each mode carries, and that of the free path needn't be the product of the other two. These medians follow whichever modes still carry the heat, so more scattering can raise them.", "Branches are counted from the lowest at each wavevector.", "The phonons' mesh has 450 wavevectors, and a listed mode's share of the heat is that of all its equivalent wavevectors together. The modes nearest Γ also stand for the longer waves that the mesh misses, so their shares, and those of the lowest frequencies, depend on the mesh.", "Tunnelling between branches is in the conductivity, and is left out of the shares of the heat and of the medians.", "An element's sites are numbered in the order in which the structure lists them.", "The heat capacity and the diffusivity too are the vibrations' alone.", "Wavevectors q are in the reciprocal axes of the conventional cell.", "The remaining notes are on the crystal's structure and ground state.", "Without a U, the gap in r²SCAN+rVV10 of a compound with moments on an open d shell can be several times too narrow.", "r²SCAN+rVV10 can choose the wrong magnetic order, or give one to a crystal that really has none."], "values": {"conductivity_W_per_m_K": 1.5, "conductivity_by_axis_W_per_m_K": {"a": 1.7, "b": 1.5, "c": 1.3}, "isotopically_pure_conductivity_W_per_m_K": 1.5, "conductivity_in_100_nm_grains_W_per_m_K": 1.2, "conductivity_by_axis_within_one_100_nm_grain_W_per_m_K": {"a": 1.4, "b": 1.2, "c": 0.97}, "frequency_below_which_heat_is_carried_in_100_nm_grains_cm-1": {"50%": 42, "90%": 120}, "percent_of_heat_by_the_lowest_three_branches_in_100_nm_grains": 50, "lattice_thermal_diffusivity_mm2_per_s": 1.1, "isochoric_heat_capacity_MJ_per_m3_K": 1.38, "heat_carriers": {"median_free_path_nm": 16, "median_speed_km_per_s": 1.5, "median_lifetime_ps": 11, "percent_of_heat_capacity_that_carries_half_the_heat": 2.0}, "frequency_below_which_heat_is_carried_cm-1": {"50%": 37, "90%": 99}, "percent_of_heat_by_frequency_cm-1": {"0 to 20": 21, "20 to 40": 34, "40 to 60": 22, "60 to 80": 9, "80 to 100": 4, "100 to 120": 2, "120 to 140": 1, "140 to 160": 2, "160 to 180": 1, "over 180": 4}, "percent_of_heat_by_branch": {"1": 24, "2": 14, "3": 21, "4": 6, "5": 4, "6": 2, "7 to 54": 30}, "modes_that_carry_the_most_heat": [{"branch": 3, "at": "q = (0, 0, 1/5)", "equivalent_wavevectors": 2, "frequency_cm-1": 14, "speed_km_per_s": 3.0, "lifetime_ps": 90, "percent_of_heat": 2.9}, {"branch": 3, "at": "q = (0, 1/5, 0)", "equivalent_wavevectors": 2, "frequency_cm-1": 18, "speed_km_per_s": 3.2, "lifetime_ps": 40, "percent_of_heat": 2.1}, {"branch": 3, "at": "q = (1/9, 1/5, 0)", "equivalent_wavevectors": 4, "frequency_cm-1": 27, "speed_km_per_s": 3.0, "lifetime_ps": 22, "percent_of_heat": 1.8}, {"branch": 1, "at": "q = (0, 1/5, 1/5)", "equivalent_wavevectors": 4, "frequency_cm-1": 12, "speed_km_per_s": 1.6, "lifetime_ps": 81, "percent_of_heat": 1.8}, {"branch": 3, "at": "q = (1/9, 0, 0)", "equivalent_wavevectors": 2, "frequency_cm-1": 20, "speed_km_per_s": 3.1, "lifetime_ps": 30, "percent_of_heat": 1.7}, {"branch": 3, "at": "q = (1/9, 1/5, 1/5)", "equivalent_wavevectors": 8, "frequency_cm-1": 31, "speed_km_per_s": 3.0, "lifetime_ps": 12, "percent_of_heat": 1.6}, {"branch": 1, "at": "q = (1/9, 1/5, 2/5)", "equivalent_wavevectors": 8, "frequency_cm-1": 20, "speed_km_per_s": 1.6, "lifetime_ps": 53, "percent_of_heat": 1.6}, {"branch": 1, "at": "q = (0, 1/5, 0)", "equivalent_wavevectors": 2, "frequency_cm-1": 11, "speed_km_per_s": 1.9, "lifetime_ps": 91, "percent_of_heat": 1.6}], "heat_capacity_weighted_anharmonic_linewidth_percent_of_frequency": 1.4, "cubic_forces_at_classical_thermal_displacements_percent_of_harmonic": 24, "four_phonon_percent_of_heat_carrying_phonons_scattering": 14, "tunnelling_percent_of_conductivity": 8}, "structure": {"cell": {"a": 6.028, "b": 11.869, "c": 14.532}, "sites": [["Cs", "8j", 0.2339, 0.3793, 0], ["Mn", "4a", 0, 0, 0.25], ["Mn", "8g", 0, 0.2599, 0.25], ["Se", "16k", 0.2301, 0.1312, 0.1508]], "relaxed_in": "r²SCAN+rVV10", "starting_structure": "a calculated one from the Materials Project"}, "ground_state": {"method": "r²SCAN+rVV10", "program": "dft", "energy_above_hull_meV_per_atom": 0, "magnetic_order": "antiferromagnetic"}, "notes_on_the_results": {"notes": ["The conductivity would be 19% higher without four-phonon scattering, and 1% lower in the relaxation-time approximation.", "Our own correction for the longest sound waves, which phono3py's mesh samples poorly, gives 9% of the conductivity.", "The grains' walls are taken to scatter every phonon. The conductivity in grains includes 0.12 W/(m K) of tunnelling, which was calculated again with the walls' scattering added to the modes' widths. The values by axis within one grain include tunnelling.", "Tunnelling isn't calculated again for the mean values without four-phonon scattering and with one isotope of each element, but is held at 0.12 W/(m K).", "By the fitted force constants, the lowest optical mode at Γ is 47 cm⁻¹, with 52% of its kinetic energy on Cs, 30% on Se and 18% on Mn (15% on Mn2); and the lowest mode of the waves that double the cell, at q = (0, 1/2, 1/2), is 28 cm⁻¹, with 41% of its kinetic energy on Cs, 41% on Se and 18% on Mn (13% on Mn2). Under 40 cm⁻¹ the fit can be off by tens of cm⁻¹, and can hide a weak instability. A mode can be low because its atoms are heavy, so these shares needn't show which atom is held most loosely.", "A separate calculation of its harmonic spectrum, by frozen waves, found no imaginary mode at its own wavevectors."]}, "run_times": {"this_property": ["Drawing of randomly displaced supercells: 2 s on 4 vCPUs (AMD EPYC).", "r²SCAN+rVV10 single point, 82 runs (spin-polarised): from 23 s (54 atoms, 4 k-points) to 2.5 min (90 atoms, 9 k-points) on 16 vCPUs, summing to 76 min.", "PBEsol+U single point, 2 runs (18 atoms, spin-polarised): 31 s (24 k-points) and 70 s (80 k-points) on 4 vCPUs (AMD EPYC).", "PBEsol+U relaxation (18 atoms, 24 k-points, spin-polarised, 5 steps): 26 s on 16 vCPUs (AMD EPYC).", "PBEsol+U single point with band energies, 2 runs (18 atoms, 80 k-points, spin-polarised): 25 s (bands at 4 k-points) and 58 s (bands at 58 k-points) on 16 vCPUs (AMD EPYC).", "PBEsol+U DFPT permittivity and Born charges with their ground state (18 atoms, 45 k-points, further k-points of its own for the field's response, spin-polarised): 91 s on 16 vCPUs (AMD EPYC).", "phono3py and FourPhonon, phonon Boltzmann transport with three-phonon scattering and randomly sampled four-phonon processes, after a fit of force constants to given forces (18 atoms, 450 three-phonon q-points): 3.5 min on 16 vCPUs (AMD EPYC).", "Together these used 22 vCPU-hours."]}}